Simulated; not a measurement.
{"formula": "Li2MnPuSe4", "space_group": "P2/m", "property": "band gap", "method": {"name": "HSE06, without phonons or spin–orbit coupling", "program": "dft", "known_error": "We have no test on such magnets, and in our tests on four magnetic dioxides of actinides HSE06 missed the measured gap by 0.3 eV on average."}, "notes": ["The least direct gap is taken within one spin.", "HSE06 can hold up moments and open a false gap in a compound that is really a metal, as many with one d electron or a mixed valence are.", "HSE06 with spin–orbit coupling isn't set up here for magnets.", "Spin–orbit coupling, which is left out, splits a partly filled f shell, and may change this gap markedly.", "Coordinates of k are in the reciprocal axes of the conventional cell.", "The remaining notes are on the crystal's structure and ground state.", "A partly filled 5f shell has several states in r²SCAN, and a calculation can end in one that is up to 0.1 eV per atom above the lowest, with another gap and another ranking of the magnetic orders.", "r²SCAN puts the filled 5f levels of plutonium too high and the empty ones too low, which can close a gap, and then makes its magnetic order unreliable.", "Without a U, r²SCAN can turn an insulating sulfide or selenide with moments into a metal, as r²SCAN did GaV₄S₈ in our tests, though most such metals had no gap in HSE06 either.", "r²SCAN can give a metal moments that are too large, or that the real one lacks, and can choose the wrong order."], "caution": "The crystal's structure or ground state is in some doubt; see the notes after the results.", "structure": {"cell": {"a": 6.757, "b": 4.012, "c": 6.798, "beta": 109.1}, "sites": [["Li", "1a", 0, 0, 0], ["Li", "1e", 0.5, 0.5, 0], ["Mn", "1f", 0, 0.5, 0.5], ["Pu", "1g", 0.5, 0, 0.5], ["Se", "2m", 0.2346, 0, 0.7406], ["Se", "2n", 0.2416, 0.5, 0.2475]], "relaxed_in": "r²SCAN", "starting_structure": "a calculated one from the Alexandria database"}, "values": {"band_gap_eV": 0.22, "gap_type": "indirect", "valence_top_at": "zone-boundary point k = (0.5, 0, −0.5)", "conduction_bottom_at": "zone-boundary point k = (0.5, 0.5, 0)", "least_direct_gap_eV": 0.28, "least_direct_gap_at": "zone-boundary point k = (0.5, 0, −0.5)", "band_gap_with_spin_orbit_eV": null}, "ground_state": {"method": "r²SCAN", "program": "dft", "energy_above_hull_meV_per_atom": 21, "band_gap_eV": 0.0, "band_gap_with_spin_orbit_eV": 0.0, "magnetic_order": "ferromagnetic"}, "notes_on_the_results": {"notes": ["Both edges belong to the majority spin.", "The remaining notes are on the crystal's structure and ground state.", "The ground state's moments on plutonium are the spins alone, without the orbital moments that spin–orbit coupling brings. The real moments on plutonium, and their order, may be quite different, or they may vanish.", "Spin–orbit coupling takes the ground state's density of states at the Fermi level from 0.37 to 0.48 per eV per atom."]}, "run_times": {"this_property": ["HSE06 single point with band energies, 3 runs (8 atoms, 96 k-points, bands at 5 k-points, spin-polarised): 22 to 41 min each on 16 vCPUs (Intel Xeon), summing to 86 min.", "PBEsol+U single point, 3 runs (8 atoms, 18 k-points, spin-polarised): 16 to 39 s each on 4 vCPUs (Intel Xeon), summing to 81 s.", "PBEsol+U search for the lowest filling of the orbitals (8 atoms, 18 k-points, spin-polarised, light settings): 2.6 min on 4 vCPUs (Intel Xeon).", "Together these used 23 vCPU-hours."]}}